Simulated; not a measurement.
{"formula": "Sc2CoP", "space_group": "P2_1/m", "property": "optical response and colour of a metal", "method": {"name": "r²SCAN", "program": "dft", "known_error": "In our tests on 21 metals, its reflectance near 633 nm missed the measured one by 4 percentage points in the median, but by 19 to 28 in copper, TiN and AuAl₂, and in an earlier test by 38 in VN."}, "notes": ["The spectrum is that of independent particles, without local fields or spin–orbit coupling. The free electrons' damping isn't calculated, but taken as 0.1 eV. The transitions between bands are smeared by 0.1 eV, and their lifetimes, which would smooth peaks and dips, are left out.", "A reflectance is a flat surface's at normal incidence, and the colour is that of its mirror reflection in daylight. They and ε are means over polarisations. The film is free-standing and has that mean ε, and the sunlight is AM1.5G. The sphere is far smaller than the wavelength, and a value for a range is a mean over photon energy.", "The lowest plasmon is taken as the first energy at which ε₁ rises through zero with an ε₂ under 2, or under 5 if that zero is sharp. The strongest peak of energy loss can lie far higher. Over 8 eV ε₁ often grazes zero, so the plasmon can be many eV wide, and another zero could have counted. Its energy hasn't been tested against measurement.", "The remaining notes are on the crystal's structure and ground state.", "r²SCAN puts the magnetic metals Cr, Fe and Co too low in energy beside many of their compounds, so one that has been made can seem unstable, most of all where that element is among its competing phases."], "structure": {"cell": {"a": 5.241, "b": 3.772, "c": 7.112, "beta": 110.59}, "sites": [["Sc", "2e", 0.2164, 0.25, 0.4464], ["Sc", "2e", 0.2196, 0.25, 0.9094], ["Co", "2e", 0.6247, 0.25, 0.2773], ["P", "2e", 0.6568, 0.25, 0.7908]], "relaxed_in": "r²SCAN", "starting_structure": "a calculated one from the Alexandria database"}, "values": {"unscreened_plasma_energy_of_free_electrons_eV": 2.24, "least_unscreened_plasma_energy_over_polarisations_eV": 1.25, "polarisation_of_plasmon_and_onset": "in the direction in which the crystal conducts best", "lowest_plasmon_eV": 16.3, "interband_onset_eV": null, "reflectance_percent": {"450 nm": 51, "550 nm": 56, "633 nm": 57, "650 nm": 57}, "permittivity_at_633_nm": {"ε1": -0.34, "ε2": 24}, "interband_ε2": {"0.5 eV": 32, "0.75 eV": 32, "1 eV": 29, "1.25 eV": 29, "1.5 eV": 28, "2 eV": 23, "3 eV": 9.2, "5 eV": 8.8}, "plasmonic_quality_−ε1/ε2_at_633_nm": 0.01, "colour_CIELAB": {"L*": 80, "a*": -1, "b*": 5, "C*": 5}, "sunlight_absorbed_by_an_opaque_piece_percent": 45, "daylight_through_a_10_nm_film_percent": 23, "width_of_hyperbolic_range_eV": 0.0, "absorption_of_a_small_sphere_in_water_um2_per_um3": {"400 to 700 nm": 19, "700 to 1350 nm": 4.3}, "mean_interband_ε2_from_800_to_2500_nm": 30}, "ground_state": {"method": "r²SCAN", "program": "dft", "energy_above_hull_meV_per_atom": 98, "magnetic_order": "none"}, "notes_on_the_results": {"notes": ["The free electrons' plasma energy is 2.24 eV (3.1 along c, 2.0 along b and 1.3 perpendicular to the bc plane). The plasmon is given for light polarised in the direction in which the crystal conducts best. That polarisation's ε₁ first rises through zero at 1.37 eV, but with an ε₂ of 17 that is too damped to count as a plasmon. The lowest zero that is sharp, or has little loss, is the plasmon at 16.30 eV.", "Up to 8 eV, the mean ε₂ of the transitions between bands has a local peak of 12 at 4.4 eV. For light polarised in the direction in which the crystal conducts best, the ε₂ of the transitions between bands is already over 1 at 0.3 eV, the lowest energy that is looked at, so no onset is given. A clear window, in which it stays under 1 just above the plasmon, is looked for only where the plasmon lies under 5 eV.", "At 633 nm, by axis, ε is −3.5 + 21i at 36° from c, −1.2 + 29i along b and 3.7 + 22i at 16° from a. Depending on the polarisation, the reflectance runs from 53 to 60%, a contrast of 7 points.", "Between 0.5 and 5 eV, a small sphere of it in water absorbs with its most prominent peak at 3.28 eV, where its cross-section for each volume is 39 μm² per μm³ and ε is 0.03 + 6.0i for the polarisation that absorbs most. By 5 eV that cross-section has risen further, to 56. The sphere's plasmon needs ε₁ near −3.5 and a small ε₂.", "From 4.44 eV to 5.74 eV, ε₁ is negative for one polarisation and positive for another, and that is the widest of several such stretches. But to count as hyperbolic it has to be larger in size than ε₂ in both, and no such range is 0.05 eV wide. Within that stretch it comes nearest at 4.76 eV, where ε is −1.7 + 10i along c and 1.3 + 8.6i perpendicular to the bc plane.", "The remaining notes are on the crystal's structure and ground state.", "Another structure of this formula, one from Alexandria in space group Amm2, lies 62 meV per atom below the crystal."]}, "run_times": {"this_property": ["r²SCAN single point with independent-particle optics (8 atoms, 490 k-points, 116 bands, k·p interpolation between the k-points): 1.8 min on 4 vCPUs (AMD EPYC)."]}}